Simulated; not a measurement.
{"formula": "CaAl2Si2", "space_group": "P6_3/mmc", "property": "optical response and colour of a metal", "method": {"name": "r²SCAN", "program": "dft", "known_error": "In our tests on 21 metals, its reflectance near 633 nm missed the measured one by 4 percentage points in the median, but by 19 to 28 in copper, TiN and AuAl₂, and in an earlier test by 38 in VN."}, "notes": ["The spectrum is that of independent particles, without local fields or spin–orbit coupling. The free electrons' damping isn't calculated, but taken as 0.1 eV. The transitions between bands are smeared by 0.1 eV, and their lifetimes, which would smooth peaks and dips, are left out.", "A reflectance is a flat surface's at normal incidence, and the colour is that of its mirror reflection in daylight. They and ε are means over polarisations. The film is free-standing and has that mean ε, and the sunlight is AM1.5G. The sphere is far smaller than the wavelength, and a value for a range is a mean over photon energy.", "The lowest plasmon is taken as the first energy at which ε₁ rises through zero with an ε₂ under 2, or under 5 if that zero is sharp. The strongest peak of energy loss can lie far higher. Over 8 eV ε₁ often grazes zero, so the plasmon can be many eV wide, and another zero could have counted. Its energy hasn't been tested against measurement."], "values": {"unscreened_plasma_energy_of_free_electrons_eV": 2.11, "least_unscreened_plasma_energy_over_polarisations_eV": 1.98, "polarisation_of_plasmon_and_onset": "along c", "lowest_plasmon_eV": 14.57, "interband_onset_eV": 0.57, "reflectance_percent": {"450 nm": 50, "550 nm": 45, "633 nm": 42, "650 nm": 41}, "permittivity_at_633_nm": {"ε1": 18, "ε2": 7.4}, "interband_ε2": {"0.5 eV": 0.52, "0.75 eV": 0.87, "1 eV": 1.1, "1.25 eV": 4.9, "1.5 eV": 8.1, "2 eV": 7.7, "3 eV": 26, "5 eV": 9.7}, "colour_CIELAB": {"L*": 73, "a*": 0, "b*": -5, "C*": 5}, "sunlight_absorbed_by_an_opaque_piece_percent": 58, "daylight_through_a_10_nm_film_percent": 28, "width_of_hyperbolic_range_eV": 0.0, "absorption_of_a_small_sphere_in_water_um2_per_um3": {"400 to 700 nm": 5.3, "700 to 1350 nm": 1.6}, "mean_interband_ε2_from_800_to_2500_nm": 3.1}, "structure": {"cell": {"a": 4.141, "c": 14.238}, "sites": [["Ca", "2b", 0, 0, 0.25], ["Al", "4f", "1/3", "2/3", 0.065], ["Si", "4f", "1/3", "2/3", 0.6161]], "relaxed_in": "r²SCAN", "starting_structure": "a calculated one from the Alexandria database"}, "ground_state": {"method": "r²SCAN", "program": "dft", "energy_above_hull_meV_per_atom": 35, "magnetic_order": "none"}, "notes_on_the_results": {"notes": ["The free electrons' plasma energy is 2.11 eV (2.0 across c and 2.4 along c). The plasmon is given for light polarised along c, where the crystal conducts best. That polarisation's ε₁ first rises through zero at 0.51 eV, but with an ε₂ of 4.6 that is too damped to count as a plasmon. With such a loss a zero counts only if its width is under a fifth of its energy, and this one's width is 0.11 eV, which depends on the assumed damping. The lowest zero that is sharp, or has little loss, is the plasmon at 14.57 eV.", "Up to 8 eV, the mean ε₂ of the transitions between bands has a local peak of 28 at 3.3 eV. For light polarised along c, the ε₂ of the transitions between bands first reaches 1 at 0.57 eV. A clear window, in which it stays under 1 just above the plasmon, is looked for only where the plasmon lies under 5 eV.", "The absorption of a small sphere of it in water has no strong, clear peak between 0.5 and 5 eV, but rises to 41 μm² per μm³ by 5 eV. The sphere's plasmon needs ε₁ near −3.5 and a small ε₂.", "From 3.56 eV to 3.65 eV, ε₁ is negative for one polarisation and positive for another. But to count as hyperbolic it has to be larger in size than ε₂ in both, and no such range is 0.05 eV wide. Within that stretch it comes nearest at 3.59 eV, where ε is −1.1 + 27i across c and 1.2 + 25i along c.", "The remaining notes are on the crystal's structure and ground state.", "The crystal lies 35 meV per atom above another structure of this formula, a measured one (COD 1529999) in space group P-3m1."]}, "run_times": {"this_property": ["r²SCAN single point with independent-particle optics (10 atoms, 363 k-points, 96 bands, k·p interpolation between the k-points): 43 s on 4 vCPUs (AMD EPYC)."]}}